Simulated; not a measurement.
{"formula": "NaSn(HPO4)F", "space_group": "Pnma", "property": "spin–orbit splittings at the band edges", "method": {"name": "r²SCAN with spin–orbit coupling", "program": "dft", "known_error": "In our tests on 11 semiconductors with no atom heavier than tellurium, r²SCAN's split-off energies were typically 5% under the measured ones (in Carrier and Wei, arXiv:cond-mat/0403409), while its gaps are usually too narrow, and its spin splittings have had only one test against measurement (Sakano et al., arXiv:1205.3005)."}, "notes": ["The bands, and so the gap, were made self-consistent with spin–orbit coupling, with no atom moved.", "The crystal has an inversion, which with time reversal keeps every level twofold, so no band's spins are split.", "Coordinates of k are in the reciprocal axes of the conventional cell.", "The remaining notes are on the crystal's structure and ground state.", "The gap in r²SCAN+rVV10 is typically 20 to 30% too narrow, by our tests."], "values": {"r²SCAN_gap_without_the_coupling_eV": 3.86, "r²SCAN_gap_with_the_coupling_eV": 3.85, "valence_top_at": "near k = (0, 0.49, 0)", "conduction_bottom_at": "near k = (0.48, 0, 0)", "valence_spin_splitting_meV": 0, "valence_spin_splitting_coefficient_α_eV_Å": 0, "conduction_spin_splitting_meV": 0, "conduction_spin_splitting_coefficient_α_eV_Å": 0}, "structure": {"cell": {"a": 4.74, "b": 5.187, "c": 18.553}, "sites": [["Na", "4c", 0.2252, 0.25, 0.008], ["Sn", "4c", 0.286, 0.25, 0.6411], ["H", "4c", 0.1822, 0.25, 0.2557], ["P", "4c", 0.263, 0.25, 0.3714], ["O", "4c", 0.3493, 0.25, 0.2872], ["O", "4c", 0.4461, 0.25, 0.1232], ["O", "8d", 0.0997, 0.5091, 0.9039], ["F", "4c", 0.1645, 0.25, 0.5358]], "relaxed_in": "r²SCAN+rVV10", "starting_structure": "a measured one from the Crystallography Open Database"}, "ground_state": {"method": "r²SCAN+rVV10", "program": "dft", "energy_above_hull_meV_per_atom": 0, "magnetic_order": "none"}, "notes_on_the_results": {"notes": ["Without the coupling, neither edge is a threefold level that lies clear of the other bands, so no split-off energy is given."]}, "run_times": {"this_property": ["r²SCAN single point (36 atoms, 24 k-points): 21 s on 4 vCPUs (AMD EPYC).", "r²SCAN single point (36 atoms, 84 k-points): 15 s on 16 vCPUs (AMD EPYC).", "r²SCAN single point with band energies, 3 runs (36 atoms, 24 k-points): from 12 s (bands at 34 k-points) to 20 s (bands at 58 k-points) on 16 vCPUs (AMD EPYC), summing to 45 s.", "r²SCAN single point with band energies, 2 runs (36 atoms, 24 k-points): 24 s (bands at 5 k-points) and 27 s (bands at 7 k-points) on 4 vCPUs (AMD EPYC).", "r²SCAN+SOC single point with band energies (36 atoms, 24 k-points, with a search for the band edges over many further k-points): 27 s on 16 vCPUs (AMD EPYC).", "Together these used 28 vCPU-minutes."]}}